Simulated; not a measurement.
{"formula": "Sr2InTeO6", "space_group": "P2_1/c", "property": "relaxed structure and formation energy", "method": {"name": "r²SCAN", "program": "dft", "known_error": "On oxides and halides in our tests, it missed measured formation enthalpies by 0.07 eV per atom and volumes by 1% on average. Its competing phases and elements may have used any of our builds. Put on one zero, their energies agreed within 0.13 meV per atom in nine of ten, but about one magnetic run in fifty ended in another state."}, "notes": ["A learned potential took the relaxation's first steps, and DFT finished it. No distortion of lower symmetry was looked for, except any that an order of spins or orbitals brings, so the crystal may be unstable against one.", "The values with spin–orbit coupling rest on a further run, with no atom moved. All the others leave it out.", "The hull is built from a list of measured and predicted phases of these elements, in the same method. Most of those were relaxed by a learned potential and then loosely by DFT, which in a few left the potential's cell as it was.", "The states at the Fermi level are averaged over about 0.1 eV.", "A label such as O1 counts that element's sites, in the structure's order.", "Our list of phases has no other structure of this formula, so none was compared."], "caution": "Some of these results are doubtful; see the notes after them.", "structure": {"cell": {"a": 5.798, "b": 5.856, "c": 10.049, "beta": 125.15}, "sites": [["Sr", "4e", 0.258, 0.0353, 0.75], ["In", "2a", 0, 0, 0], ["Te", "2d", 0.5, 0, 0.5], ["O", "4e", 0.1835, 0.0203, 0.2588], ["O", "4e", 0.2619, 0.7064, 0.0388], ["O", "4e", 0.3371, 0.2225, 0.041]], "relaxed_in": "r²SCAN", "before_relaxation": {"source": "a calculated one from the Alexandria database", "space_group": "P2_1/c", "cell": {"a": 5.852, "b": 5.93, "c": 10.157, "beta": 125.13}, "sites": [["Sr", "4e", 0.2589, 0.0382, 0.7497], ["In", "2a", 0, 0, 0], ["Te", "2d", 0.5, 0, 0.5], ["O", "4e", 0.1785, 0.0248, 0.2594], ["O", "4e", 0.2632, 0.7053, 0.041], ["O", "4e", 0.3418, 0.2222, 0.0444]]}}, "values": {"formation_energy_eV_per_atom": -2.166, "energy_above_hull_meV_per_atom": 102, "cohesive_energy_eV_per_atom": 4.7, "band_gap_eV": 0.0, "states_at_fermi_level_per_eV_per_atom": 0.14, "unenhanced_sommerfeld_coefficient_mJ_per_K2_per_mol_of_atoms": 0.34, "density_g_per_cm3": 6.12, "volume_Å3_per_atom": 13.95, "magnetic_order": "none", "formation_energy_with_spin_orbit_eV_per_atom": -2.158, "band_gap_with_spin_orbit_eV": 0.0, "states_at_fermi_level_with_spin_orbit_per_eV_per_atom": 0.14, "dimensions_of_bonding": 3, "is_polar": false, "nearest_neighbours_Å": {"Te–O": 2.03, "In–O": 2.17, "Sr–O": 2.53}, "neighbours": {"Sr": "10 O (8 at 2.53 to 2.90 and 2 at 3.29 to 3.31 Å) [2 more O at 3.47 to 3.49 Å]", "In": "6 O (2 at 2.17 and 4 at 2.18 Å) [InO₆ octahedron]", "Te": "6 O (4 at 2.03 and 2 at 2.04 Å) [TeO₆ octahedron]", "O1": "1 Te at 2.03 Å, 1 In at 2.17 Å (Te–O–In 155°) and 4 Sr (2 at 2.53 to 2.65 and 2 at 3.29 to 3.31 Å)", "O2": "1 Te at 2.03 Å, 1 In at 2.18 Å (Te–O–In 156°) and 3 Sr (1 at 2.56, 1 at 2.78 and 1 at 2.90 Å)", "O3": "1 Te at 2.04 Å, 1 In at 2.18 Å (Te–O–In 155°) and 3 Sr (1 at 2.55, 1 at 2.78 and 1 at 2.90 Å)"}, "shortest_distances_of_other_pairs_Å": {"Sr–In": 3.41, "Sr–Te": 3.41}, "lowest_mixture_of_other_formulas": [{"formula": "Sr3TeO6", "space_group": "P-1", "share_of_atoms": 0.5, "formation_energy_eV_per_atom": -2.558, "structure_is_from": "the Materials Project"}, {"formula": "In2O3", "space_group": "Ia-3", "share_of_atoms": 0.25, "formation_energy_eV_per_atom": -1.851, "structure_is_from": "the Materials Project"}, {"formula": "SrTeO3", "space_group": "P2_1/c", "share_of_atoms": 0.25, "formation_energy_eV_per_atom": -2.106, "structure_is_from": "the Materials Project"}], "energy_above_that_mixture_meV_per_atom": 102}, "notes_on_the_results": {"notes": ["Through its 10 O, Sr shares faces with 2 Sr, 2 In and 2 Te, edges with 4 Sr, 2 In and 2 Te, and corners with 8 Sr. Through its 6 O, In shares faces with 4 Sr, edges with 4 Sr, and corners with 6 Te. Through its 6 O, Te shares faces with 4 Sr, edges with 4 Sr, and corners with 6 In.", "The formation energy is relative to fcc Sr (ferromagnetic in r²SCAN, unlike the real metal; the moments lower that metal by about 8 meV per Sr atom), tetragonal In, trigonal Te and O₂ molecules.", "No moments survive from a start with parallel spins.", "Its electrons could fill whole bands, but these overlap the next by at least 1.45 eV.", "By the formula's charges, its Te has a partly filled s shell, so in the real crystal those ions may split into two valences and open a gap. In our tests BaBiO₃, SrBiO₃ and BiO₂ were metals with one Bi site, but had gaps in lower forms with two."]}, "run_times": {"relaxation_and_ground_state": ["The learned potential PET-MAD, first guess at the structure, which DFT may not use (20 atoms): 17 s on 4 vCPUs (AMD EPYC).", "r²SCAN single point, 2 runs (20 atoms): 13 s (72 k-points, light settings) and 19 s (36 k-points, spin-polarised) on 4 vCPUs (AMD EPYC).", "r²SCAN single point, 2 runs (20 atoms): 9 s (72 k-points, spin-polarised, light settings) and 16 s (336 k-points) on 16 vCPUs (AMD EPYC).", "r²SCAN relaxation (20 atoms, 150 k-points, 5 steps): 17 s on 16 vCPUs (AMD EPYC).", "r²SCAN single point with band energies (20 atoms, 150 k-points, bands at 241 k-points): 22 s on 16 vCPUs (AMD EPYC).", "r²SCAN single point with density of states (20 atoms, 64 k-points, 512-point k-mesh for the density of states): 19 s on 16 vCPUs (AMD EPYC).", "r²SCAN+SOC single point with density of states (20 atoms, 64 k-points, 512-point k-mesh for the density of states): 56 s on 16 vCPUs (AMD EPYC).", "Together these used 40 vCPU-minutes."]}}